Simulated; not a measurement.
{"formula": "YAu2Ga2", "space_group": "I4/mmm", "property": "Bader charges", "method": {"name": "r²SCAN, with Bader's analysis of the density", "program": "our DFT code", "known_error": "In our tests on over 100 crystals, our DFT code's and VASP's mean charges of an element differed by 0.01 e in the median, and by about 0.3 e at most, in perchlorates, where our DFT code's match a calculation with all the electrons."}, "notes": ["A Bader charge is not an oxidation state: in a salt it's usually smaller, and in an alloy it also counts how the atoms share the space.", "Our own script averages the atoms' charges, and gives any maximum of the density on a bond between two like atoms of a non-metal or metalloid to those atoms.", "Electrons between the atoms, as in an electride, count as an atom's unless the density has a maximum there.", "The values leave out spin–orbit coupling."], "structure": {"cell": {"a": 4.02, "c": 12.189}, "sites": [["Y", "2a", 0, 0, 0], ["Au", "4e", 0, 0, 0.3889], ["Ga", "4d", 0, 0.5, 0.25]], "relaxed_in": "r²SCAN", "starting_structure": "a calculated one from the Alexandria database"}, "values": {"mean_charges_e": {"Y": 1.86, "Au": -1.31, "Ga": 0.38}, "mean_basin_volumes_Å3": {"Y": 16.0, "Au": 25.7, "Ga": 15.5}}, "ground_state": {"method": "r²SCAN", "program": "our DFT code", "energy_above_hull_meV_per_atom": 28, "magnetic_order": "none"}, "notes_on_the_results": {"notes": ["The remaining notes are on the crystal's structure and ground state.", "The crystal lies 28 meV per atom above another structure of this formula, one from OQMD in space group P4/nmm."]}, "run_times": {"this_property": ["Our DFT code, r²SCAN single point with Bader charges (5 atoms, 864 k-points): 14 s on 4 vCPUs (Intel Xeon)."]}}